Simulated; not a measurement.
{"formula": "BaPd3F9", "space_group": "C222_1", "property": "effective masses", "method": {"name": "r²SCAN without spin–orbit coupling or phonons, as the bare bands' conductivity masses, averaged over each edge's carriers at 300 K", "program": "The DFT code and BoltzTraP2 26.3.1"}, "notes": ["A carrier's mass is the harmonic mean over directions.", "The distance to the next band is the least at one k-point, among the states within 0.1 eV of the edge.", "The moments are held in their order, which a real crystal may have lost at 300 K. Another order, even of nearly the same energy, can halve or double a heavy mass.", "Values are capped at 50 mₑ. A heavier mass is only rough, and the interpolation's noise can make it far too light.", "The remaining notes are on the crystal's structure and ground state.", "r²SCAN can choose the wrong magnetic order, or give one to a crystal that really has none."], "caution": "Some of these results are doubtful; see the notes after them.", "values": {"electron_mass_mₑ": "over 50", "electron_masses_by_direction_mₑ": {"along a": 25, "along c": "over 50", "along b": "over 50"}, "electron_density_of_states_mass_mₑ": 21, "effective_density_of_conduction_states_at_300_K_per_cm3": 2.3e+21, "distance_to_the_next_conduction_band_of_its_spin_eV": 0.0, "hole_mass_mₑ": 29, "hole_masses_by_direction_mₑ": {"along c": 10, "along a": "over 50", "along b": "over 50"}, "hole_density_of_states_mass_mₑ": 19, "effective_density_of_valence_states_at_300_K_per_cm3": 2e+21, "distance_to_the_next_valence_band_of_its_spin_eV": 0.0}, "structure": {"cell": {"a": 8.093, "b": 12.876, "c": 7.939}, "sites": [["Ba", "4b", 0, 0.0993, 0.25], ["Pd", "4b", 0, 0.7981, 0.25], ["Pd", "8c", 0.0948, 0.3995, 0.3905], ["F", "4a", 0.5538, 0, 0], ["F", "8c", 0.0114, 0.2836, 0.9957], ["F", "8c", 0.0055, 0.0844, 0.5769], ["F", "8c", 0.2052, 0.4762, 0.6943], ["F", "8c", 0.2329, 0.2942, 0.2785]], "relaxed_in": "r²SCAN", "starting_structure": "a calculated one from the Alexandria database"}, "ground_state": {"method": "r²SCAN", "program": "dft", "energy_above_hull_meV_per_atom": 85, "magnetic_order": "antiferromagnetic"}, "notes_on_the_results": {"notes": ["Electrons: 25.4 mₑ along a, 160 along c and 1800 along b, with a harmonic mean of 65. Their density-of-states mass, with all bands and valleys, is 20.6 mₑ. Two bands of one spin meet at the edge, to within 5 meV.", "Holes: 10.0 mₑ along c, 660 along a and 1100 along b, with a harmonic mean of 29.4. Their density-of-states mass, with all bands and valleys, is 18.7 mₑ. Two bands of one spin meet at the edge, to within 5 meV.", "The gap of these bands, 0.37 eV, is well under HSE06's, 1.13, so their edges may be other states than the real ones, or have other shapes.", "The magnetic cell is twice as large as the crystal's primitive cell. That folds the bands, so the next band can be the same one, brought from another wavevector.", "The remaining notes are on the crystal's structure and ground state.", "Without a U, the gap in r²SCAN of a compound with moments on an open d shell can be several times too narrow."], "on_the_method": {"known_error": "We have no test on magnets or on bands as narrow as its electrons' and holes', whose masses depend strongly on the functional, and whose real carriers often hop as small polarons."}}, "run_times": {"this_property": ["r²SCAN single point with band energies, 6 runs (52 atoms, 64 k-points, spin-polarised): from 97 s (bands at 20 k-points) to 8.5 min (bands at 160 k-points) on 16 vCPUs (AMD EPYC), summing to 32 min.", "BoltzTraP2, band interpolation and Boltzmann transport (52 atoms, 16 bands, 20 irreducible k-points): 2 s on 4 vCPUs (Intel Xeon).", "Together these used 8.6 vCPU-hours."]}}